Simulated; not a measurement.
{"material": "amorphous C₉₂H₈ at 3.455 g/cm³", "family": "covalent amorphous films", "design": {"base": "C", "second": "H", "second_percent": 8, "third": null, "third_percent": 0, "fourth": null, "fourth_percent": 0, "packing": 104}, "nominal_atomic_percent": {"C": 92.0, "H": 8.0}, "method": "Learned potentials (NEPs) cooled 6 melts of about 105 atoms (starting temperature 4000 K) at 35 to 560 K/ps, at the design's density. Of several coolings of each, the amorphous one of lowest energy was annealed by the learned potential PET-MAD. The amorphous ones were 6 from NEP89. r²SCAN+rVV10 then relaxed each glass's atoms at 0 K. Springs hindered gas molecules from forming while it was hot, and where there is Si they also hinder any O from bonding to C or H. The density is an input. So fast a quench leaves far more dangling bonds than a real film has, and the composition may really crystallise or unmix. VASP then calculated the cells in r²SCAN+rVV10 at one k-point, without spin. A cell counts as relaxed if no force is over 0.15 eV/Å. A learned potential proposes how the ions follow a strain or a field, and directions in which it slides are pinned. That can leave one cell's modulus a fifth too high. The moduli are Voigt's averages, an upper bound. Neighbours are counted within 0.4 Å of the sum of their covalent radii but not across four-membered rings, and their means are over the atoms other than hydrogen. The mean bond length averages each kind of bond's median, and leaves out bonds to hydrogen. The formation energy is from the elements' crystals and molecules, whose runs had their own cutoff and k-meshes, with no correction. The electrons' responses are plain r²SCAN's. The spectrum is of independent electrons on a finer mesh, with the empty bands raised by HSE06's shift. The index is at 633 nm, from ε∞ in a finite field, with that spectrum's dispersion. A defect's absorption can pull a cell's index below √ε∞.", "check_against_measurements": {"summary": "Against measurements on deposited films, at their measured densities, this method's mean error, and its root-mean-square error in a change, were: Young's modulus 15% high and 31% (9 cases, and 4 with no value); index 31% high and 76% (10 cases, and 7 with no value); dielectric constant κ 4% low and 23% (13 cases, and 1 with no value). Over amorphous materials of all sorts, they were 1% high and 2% for 50 bond lengths, and 1% high and 13% for 53 coordination numbers. The index did no better than predicting no change. No formation energy or thermal conductivity was compared.", "properties": {"Young's modulus": {"bar": "missed, with an error in a change of 31%, against a bar of 22% and 143% for predicting no change", "least_change_taken_as_resolved": "37%"}, "dielectric constant κ": {"bar": "missed, with an error in a change of 23%, against a bar of 15% and 40% for predicting no change", "least_change_taken_as_resolved": "27%"}, "mean bond length": {"bar": "missed, with an error in a change of 2.7% among films, against a bar of 2% and 22% for predicting no change", "least_change_taken_as_resolved": "4%"}, "mean coordination number": {"bar": "missed, with an error in a change of 13% (15% among films), against a bar of 10% and 69% for predicting no change", "least_change_taken_as_resolved": "17%"}}, "failed": {"refractive index": "an error in a change of 76%, against a bar of 3.5% and 18% for predicting no change"}}, "density_g_per_cm3": {"mean": 3.455, "standard_error": 0.0, "cells": 6}, "youngs_modulus_gpa": {"mean": 982.79, "standard_error": 8.694, "cells": 5}, "mean_coordination": {"mean": 3.903, "standard_error": 0.011, "cells": 6}, "mean_bond_length_angstrom": {"mean": 1.507, "standard_error": 0.002, "cells": 6}, "formation_energy_ev_per_atom": {"mean": 0.596, "standard_error": 0.011, "cells": 6}, "pressure_gpa": {"mean": 38.859, "standard_error": 1.538, "cells": 6}, "reuss_lower_bound_on_youngs_modulus_gpa": 976.71, "neighbours": {"C": {"C": {"number": 3.817, "median_distance_angstrom": 1.507}, "H": {"number": 0.086, "median_distance_angstrom": 1.067}}, "H": {"C": {"number": 1.0, "median_distance_angstrom": 1.067}}}, "notes_on_the_results": {"remarks": ["Cell 1 gave no response to a field. Its ε∞ was very uneven or far too large, as a level in the gap can make it, and is left out.", "Cell 2 gave no response to a field. The electrons didn't reach self-consistency.", "Cell 3 gave no elastic constants. The learned potential, which proposes the ions' moves, kept sliding into other minima.", "Cell 3 gave no response to a field. Its ε∞ was very uneven or far too large, as a level in the gap can make it, and is left out.", "Cell 4 gave no response to a field. Its ε∞ was very uneven or far too large, as a level in the gap can make it, and is left out.", "HSE06's highest filled and lowest empty levels at Γ, which may be a defect's, lie 0.71, 0.55, 0.48, 0.46 eV apart in the cells. It puts the six levels on each side of the gap 0.88 eV further apart, on average, than r²SCAN does."]}, "run_times": ["melt and quenches on learned NEPs in LAMMPS, and an anneal on PET-MAD-S 1.6, 6 runs (103 to 110 atoms): 4,279 to 7,932 s each on 4 vCPUs (AMD EPYC, Intel Xeon).", "r²SCAN+rVV10 relaxation in VASP, 6 runs (103 to 110 atoms): 311 to 662 s each on 16 vCPUs (AMD EPYC).", "r²SCAN response to a field in VASP, 3 runs (103 to 110 atoms): 486 to 845 s each on 16 vCPUs (AMD EPYC, Intel Xeon).", "r²SCAN+rVV10 force constants in VASP (104 atoms): 302 s on 16 vCPUs (Intel Xeon).", "r²SCAN+rVV10 elastic constants in VASP, 5 runs (103 to 110 atoms): 617 to 1,029 s each on 16 vCPUs (AMD EPYC).", "HSE06 levels in VASP, 4 runs (103 to 110 atoms): 48 to 389 s each on 16 vCPUs (AMD EPYC).", "r²SCAN optical spectrum in VASP, 4 runs (103 to 110 atoms): 228 to 305 s each on 16 vCPUs (AMD EPYC).", "r²SCAN response to a field in VASP, with no result: 2,113 s on 16 vCPUs (AMD EPYC).", "r²SCAN+rVV10 force constants in VASP, with no result, 2 runs: 179 to 371 s each on 16 vCPUs (AMD EPYC, Intel Xeon).", "r²SCAN+rVV10 elastic constants in VASP, with no result: 431 s on 16 vCPUs (AMD EPYC)."]}